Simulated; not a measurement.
{"formula": "CrFeP", "space_group": "P2_1/m", "property": "altermagnetism and spin splitting", "method": {"name": "r²SCAN", "program": "dft", "known_error": "Its classing of a given order agreed with a second analysis for all 137 antiferromagnets in our tests, so it is as sure as the calculated order and structure."}, "notes": ["The remaining notes are on the crystal's structure and ground state.", "r²SCAN puts the magnetic metals Cr, Fe and Co too low in energy beside many of their compounds, so one that has been made can seem unstable, most of all where that element is among its competing phases.", "r²SCAN can give a metal moments that are too large, or that the real one lacks, and can choose the wrong order.", "r²SCAN's large moments on Cr made several metals' volumes over 5% too large in our tests."], "values": {"is_altermagnet": false, "largest_spin_moment_within_a_sphere_μB": 2.71}, "structure": {"cell": {"a": 5.89, "b": 3.589, "c": 9.951, "beta": 90.53}, "sites": [["Cr", "2e", 0.0155, 0.25, 0.2099], ["Cr", "2e", 0.5282, 0.25, 0.1186], ["Cr", "2e", 0.6495, 0.25, 0.417], ["Fe", "2e", 0.0054, 0.25, 0.5833], ["Fe", "2e", 0.1444, 0.25, 0.9612], ["Fe", "2e", 0.6389, 0.25, 0.7104], ["P", "2e", 0.2495, 0.25, 0.4098], ["P", "2e", 0.2694, 0.25, 0.7516], ["P", "2e", 0.7736, 0.25, 0.9176]], "relaxed_in": "r²SCAN", "starting_structure": "a calculated one from the Alexandria database"}, "ground_state": {"method": "r²SCAN", "program": "dft", "energy_above_hull_meV_per_atom": 49, "magnetic_order": "antiferromagnetic"}, "notes_on_the_results": {"notes": ["In the calculated order, spins are parallel out to 2.51 Å, and opposed in all of the Cr3–Fe1 pairs at 2.66 Å and in none of the Cr2–Fe3 pairs at 2.67 Å. That leaves out the Fe atoms with smaller moments. An element's sites are numbered as they come in the structure. The real crystal's pattern can be another.", "It isn't an altermagnet, since a translation takes one spin's atoms to the other's, which makes the two spins' bands the same at every k-point. None of the orders that were searched is one.", "The remaining notes are on the crystal's structure and ground state.", "The crystal lies 49 meV per atom above another structure of this formula, a measured one (COD 9013159) in space group Pnma."]}}